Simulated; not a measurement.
{"formula": "Ti2Nb4Ge5", "space_group": "Ibam", "property": "electric field gradients and quadrupole couplings", "method": {"name": "r²SCAN", "program": "dft", "known_error": "In our tests on 74 crystals, 83 quadrupole couplings of various elements lay typically 10% from the measured ones, and within 25% four times in five, though small ones can be far off."}, "notes": ["The gradients are for atoms at rest. Vzz is the tensor's principal value of largest size. A coupling is the size of eQVzz/h, for the isotope's tabulated quadrupole moment Q (Stone, IAEA, INDC(NDS)-0833, 2021). A site's number counts its element's sites in the structure's order."], "caution": "Some of these results are doubtful; see the notes after them.", "values": {"sites": {"Ti": {"Vzz_1e21_V_per_m2": -3.41, "asymmetry": 0.91, "isotope": "49Ti", "quadrupole_coupling_size_MHz": 20.3, "highest_NQR_line_MHz": 3.97}, "Nb1": {"Vzz_1e21_V_per_m2": 4.1, "asymmetry": 0.71, "Vzz_axis": "at 66° to its shortest bond (to Ge)", "isotope": "93Nb", "quadrupole_coupling_size_MHz": 31.8, "highest_NQR_line_MHz": 5.07}, "Nb2": {"Vzz_1e21_V_per_m2": -5.15, "asymmetry": 0.54, "Vzz_axis": "at 29° to its shortest bond (to Ge)", "isotope": "93Nb", "quadrupole_coupling_size_MHz": 39.9, "highest_NQR_line_MHz": 6.49}, "Ge1": {"Vzz_1e21_V_per_m2": -11.5, "asymmetry": 0.72, "isotope": "73Ge", "quadrupole_coupling_size_MHz": 54.5, "highest_NQR_line_MHz": 8.69}, "Ge2": {"Vzz_1e21_V_per_m2": -11.0, "asymmetry": 0.32, "isotope": "73Ge", "quadrupole_coupling_size_MHz": 51.9, "highest_NQR_line_MHz": 8.58}, "Ge3": {"Vzz_1e21_V_per_m2": -11.5, "asymmetry": 0.82, "isotope": "73Ge", "quadrupole_coupling_size_MHz": 54.7, "highest_NQR_line_MHz": 8.6}}}, "structure": {"cell": {"a": 8.005, "b": 17.066, "c": 5.208}, "sites": [["Ti", "8g", 0, 0.3089, 0.25], ["Nb", "8j", 0.111, 0.1438, 0], ["Nb", "8j", 0.2451, 0.4343, 0], ["Ge", "4a", 0, 0, 0.25], ["Ge", "8j", 0.0934, 0.5675, 0], ["Ge", "8j", 0.2049, 0.7843, 0]], "relaxed_in": "r²SCAN", "starting_structure": "a guess, made by putting other elements into another crystal's structure, and relaxing or resizing it with learned potentials"}, "ground_state": {"method": "r²SCAN", "program": "dft", "energy_above_hull_meV_per_atom": 13, "magnetic_order": "none"}, "notes_on_the_results": {"notes": ["By Löwdin's projections, Nb1's d orbitals hold 4.30 electrons, and dxy + dx²−y² − (dxz + dyz)/2 − dz² is +0.05, with z along the axis of Vzz; Nb2's d orbitals hold 4.45 electrons, and dxy + dx²−y² − (dxz + dyz)/2 − dz² is −0.13, with z along the axis of Vzz. These counts move charge from anions to cations, so they compare only between sites with like neighbours, and to about 0.03 electron. A positive imbalance makes Vzz more positive, but uneven p orbitals, which aren't counted, often outweigh it.", "At Ti, Ge1, Ge2 and Ge3, a coarser mesh of k-points may change the gradient by up to a quarter, or by 0.04 × 10²¹ V/m² where it is small.", "Where the asymmetry is near 1, Vzz's sign and axis say little."]}, "run_times": {"this_property": ["r²SCAN single point with electric field gradients, 2 runs (22 atoms): 12 s (240 k-points) and 23 s (512 k-points) on 16 vCPUs (AMD EPYC).", "r²SCAN single point (22 atoms, 240 k-points): 21 s on 16 vCPUs (AMD EPYC).", "Together these used 15 vCPU-minutes."]}}